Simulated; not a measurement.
{"formula": "La2MoO6", "space_group": "I4_1/acd", "property": "shifts of the vibrations at Γ with pressure", "method": {"name": "harmonic modes at Γ, from force constants by perturbation theory in r²SCAN, in cells with 2% less and more volume, with the shape and atoms relaxed", "program": "The DFT code, with our own scripts for the modes and their slopes", "known_error": "In our tests on 14 insulators without moments, half of 62 measured slopes, all under 10 cm⁻¹ per GPa, were met within 0.4, and nine in ten within 1.1."}, "notes": ["A Grüneisen parameter is −d ln ν/d ln V, and a slope is that times the frequency over the bulk modulus, both at zero pressure and 0 K.", "In our tests, two codes' Grüneisen parameters differed by up to 0.15 for lines above 170 cm⁻¹, and mostly by up to 0.4 for those from 90 to 150, and none under 90 was compared. For a line near 90 cm⁻¹ that pressure softens fast, they were −5.9 and −4.4.", "Polar modes are taken at their transverse frequencies.", "The remaining notes are on the crystal's structure and ground state.", "In a wide-gap oxide of Ti, V, Nb, Ta, Mo or W, the gap in r²SCAN is typically 0 to 15% below the measured edge of absorption, by our tests."], "structure": {"origin_choice": 2, "cell": {"a": 5.8, "c": 32.116}, "sites": [["La", "16d", 0, 0.25, 0.0385], ["Mo", "8a", 0, 0.25, 0.375], ["O", "16e", 0.2439, 0, 0.25], ["O", "32g", 0.1667, 0.0816, 0.8398]], "relaxed_in": "r²SCAN", "starting_structure": "a calculated one from the Materials Project"}, "values": {"highest_mode_slope_cm-1_per_GPa": 2.6, "highest_mode_gruneisen_parameter": 0.3, "least_gruneisen_parameter_of_modes_from_50_cm-1": -0.72, "modes": [{"frequency_cm-1": 51, "symmetry": "Eu", "allowed_in": "infrared", "gruneisen_parameter": 2.7, "slope_cm-1_per_GPa": 1.3, "kinetic_energy_and_motion": "La 85%"}, {"frequency_cm-1": 62, "symmetry": "Eg", "allowed_in": "Raman", "gruneisen_parameter": 1.2, "slope_cm-1_per_GPa": 0.7, "kinetic_energy_and_motion": "Mo 45%, O 45%; shifts MoO₄ groups"}, {"frequency_cm-1": 77, "symmetry": "Eg", "allowed_in": "Raman", "gruneisen_parameter": 0.0, "slope_cm-1_per_GPa": 0.0, "kinetic_energy_and_motion": "Mo 73%, O 26%; shifts MoO₄ groups"}, {"frequency_cm-1": 78, "symmetry": "Eu", "allowed_in": "infrared", "gruneisen_parameter": 0.2, "slope_cm-1_per_GPa": 0.2, "kinetic_energy_and_motion": "Mo 69%, O 27%; shifts MoO₄ groups"}, {"frequency_cm-1": 87, "symmetry": "Eu", "allowed_in": "infrared", "gruneisen_parameter": 1.2, "slope_cm-1_per_GPa": 1.0, "kinetic_energy_and_motion": "O 49%, Mo 26%, La 24%; shifts MoO₄ groups"}, {"frequency_cm-1": 105, "symmetry": "B2u", "allowed_in": "neither Raman nor infrared", "gruneisen_parameter": 1.5, "slope_cm-1_per_GPa": 1.5, "kinetic_energy_and_motion": "La 89%"}, {"frequency_cm-1": 114, "symmetry": "Eg", "allowed_in": "Raman", "gruneisen_parameter": 1.9, "slope_cm-1_per_GPa": 2.1, "kinetic_energy_and_motion": "La 65%, O 32%"}, {"frequency_cm-1": 116, "symmetry": "Eu", "allowed_in": "infrared", "gruneisen_parameter": 2.5, "slope_cm-1_per_GPa": 2.8, "kinetic_energy_and_motion": "La 70%, O 23%"}, {"frequency_cm-1": 122, "symmetry": "Eg", "allowed_in": "Raman", "gruneisen_parameter": 1.7, "slope_cm-1_per_GPa": 2.0, "kinetic_energy_and_motion": "La 96%"}, {"frequency_cm-1": 124, "symmetry": "B1g", "allowed_in": "Raman", "gruneisen_parameter": 1.3, "slope_cm-1_per_GPa": 1.6, "kinetic_energy_and_motion": "Mo 51%, O 28%, La 21%; shifts MoO₄ groups"}, {"frequency_cm-1": 127, "symmetry": "Eg", "allowed_in": "Raman", "gruneisen_parameter": 1.2, "slope_cm-1_per_GPa": 1.5, "kinetic_energy_and_motion": "La 85%"}, {"frequency_cm-1": 130, "symmetry": "Eu", "allowed_in": "infrared", "gruneisen_parameter": 1.4, "slope_cm-1_per_GPa": 1.8, "kinetic_energy_and_motion": "O 50%, La 35%"}, {"frequency_cm-1": 130, "symmetry": "Eg", "allowed_in": "Raman", "gruneisen_parameter": 1.9, "slope_cm-1_per_GPa": 2.5, "kinetic_energy_and_motion": "O 42%, La 41%, Mo 17%"}, {"frequency_cm-1": 133, "symmetry": "A2g", "allowed_in": "neither Raman nor infrared", "gruneisen_parameter": 1.8, "slope_cm-1_per_GPa": 2.3, "kinetic_energy_and_motion": "La 99%"}, {"frequency_cm-1": 133, "symmetry": "B1u", "allowed_in": "neither Raman nor infrared", "gruneisen_parameter": 1.7, "slope_cm-1_per_GPa": 2.2, "kinetic_energy_and_motion": "La 99%"}, {"frequency_cm-1": 134, "symmetry": "B2g", "allowed_in": "Raman", "gruneisen_parameter": 1.7, "slope_cm-1_per_GPa": 2.2, "kinetic_energy_and_motion": "La 99%"}, {"frequency_cm-1": 134, "symmetry": "A1u", "allowed_in": "neither Raman nor infrared", "gruneisen_parameter": 1.6, "slope_cm-1_per_GPa": 2.1, "kinetic_energy_and_motion": "La 99%"}, {"frequency_cm-1": 141, "symmetry": "A2u", "allowed_in": "infrared", "gruneisen_parameter": 3.1, "slope_cm-1_per_GPa": 4.2, "kinetic_energy_and_motion": "La 36%, Mo 36%, O 28%; shifts MoO₄ groups"}, {"frequency_cm-1": 145, "symmetry": "B2u", "allowed_in": "neither Raman nor infrared", "gruneisen_parameter": 5.3, "slope_cm-1_per_GPa": 7.4, "kinetic_energy_and_motion": "O 100%; turns MoO₄ groups"}, {"frequency_cm-1": 145, "symmetry": "A1g", "allowed_in": "Raman", "gruneisen_parameter": 5.3, "slope_cm-1_per_GPa": 7.4, "kinetic_energy_and_motion": "O 100%; turns MoO₄ groups"}, {"frequency_cm-1": 175, "symmetry": "B2g", "allowed_in": "Raman", "gruneisen_parameter": 1.88, "slope_cm-1_per_GPa": 3.2, "kinetic_energy_and_motion": "Mo 66%, O 34%; shifts MoO₄ groups"}, {"frequency_cm-1": 186, "symmetry": "A1u", "allowed_in": "neither Raman nor infrared", "gruneisen_parameter": 1.66, "slope_cm-1_per_GPa": 3.0, "kinetic_energy_and_motion": "Mo 72%, O 28%; shifts MoO₄ groups"}, {"frequency_cm-1": 202, "symmetry": "Eu", "allowed_in": "infrared", "gruneisen_parameter": 1.21, "slope_cm-1_per_GPa": 2.4, "kinetic_energy_and_motion": "La 98%"}, {"frequency_cm-1": 204, "symmetry": "Eg", "allowed_in": "Raman", "gruneisen_parameter": 1.14, "slope_cm-1_per_GPa": 2.2, "kinetic_energy_and_motion": "La 99%"}, {"frequency_cm-1": 207, "symmetry": "A1g", "allowed_in": "Raman", "gruneisen_parameter": 1.27, "slope_cm-1_per_GPa": 2.5, "kinetic_energy_and_motion": "La 97%"}, {"frequency_cm-1": 224, "symmetry": "B1g", "allowed_in": "Raman", "gruneisen_parameter": 1.43, "slope_cm-1_per_GPa": 3.1, "kinetic_energy_and_motion": "La 72%, Mo 16%"}, {"frequency_cm-1": 233, "symmetry": "Eu", "allowed_in": "infrared", "gruneisen_parameter": 1.82, "slope_cm-1_per_GPa": 4.1, "kinetic_energy_and_motion": "O 98%; turns MoO₄ groups"}, {"frequency_cm-1": 234, "symmetry": "Eg", "allowed_in": "Raman", "gruneisen_parameter": 1.76, "slope_cm-1_per_GPa": 4.0, "kinetic_energy_and_motion": "O 99%; turns MoO₄ groups"}, {"frequency_cm-1": 243, "symmetry": "A2g", "allowed_in": "neither Raman nor infrared", "gruneisen_parameter": 2.76, "slope_cm-1_per_GPa": 6.5, "kinetic_energy_and_motion": "O 100%; turns MoO₄ groups"}, {"frequency_cm-1": 243, "symmetry": "B1u", "allowed_in": "neither Raman nor infrared", "gruneisen_parameter": 2.75, "slope_cm-1_per_GPa": 6.5, "kinetic_energy_and_motion": "O 100%; turns MoO₄ groups"}, {"frequency_cm-1": 249, "symmetry": "A2u", "allowed_in": "infrared", "gruneisen_parameter": 2.12, "slope_cm-1_per_GPa": 5.1, "kinetic_energy_and_motion": "O 100%; stretches La–O"}, {"frequency_cm-1": 256, "symmetry": "B1g", "allowed_in": "Raman", "gruneisen_parameter": 1.78, "slope_cm-1_per_GPa": 4.4, "kinetic_energy_and_motion": "O 94%; stretches La–O"}, {"frequency_cm-1": 256, "symmetry": "B2u", "allowed_in": "neither Raman nor infrared", "gruneisen_parameter": 2.32, "slope_cm-1_per_GPa": 5.8, "kinetic_energy_and_motion": "O 100%; stretches La–O"}, {"frequency_cm-1": 261, "symmetry": "A1g", "allowed_in": "Raman", "gruneisen_parameter": 2.15, "slope_cm-1_per_GPa": 5.4, "kinetic_energy_and_motion": "O 98%; stretches La–O"}, {"frequency_cm-1": 268, "symmetry": "Eu", "allowed_in": "infrared", "gruneisen_parameter": 2.08, "slope_cm-1_per_GPa": 5.4, "kinetic_energy_and_motion": "O 94%; stretches La–O"}, {"frequency_cm-1": 279, "symmetry": "A2u", "allowed_in": "infrared", "gruneisen_parameter": 1.22, "slope_cm-1_per_GPa": 3.3, "kinetic_energy_and_motion": "O 100%; bends MoO₄ groups"}, {"frequency_cm-1": 279, "symmetry": "B1g", "allowed_in": "Raman", "gruneisen_parameter": 1.24, "slope_cm-1_per_GPa": 3.4, "kinetic_energy_and_motion": "O 99%; bends MoO₄ groups"}, {"frequency_cm-1": 287, "symmetry": "Eu", "allowed_in": "infrared", "gruneisen_parameter": 2.15, "slope_cm-1_per_GPa": 6.0, "kinetic_energy_and_motion": "O 89%; stretches La–O"}, {"frequency_cm-1": 289, "symmetry": "A2g", "allowed_in": "neither Raman nor infrared", "gruneisen_parameter": 0.7, "slope_cm-1_per_GPa": 1.9, "kinetic_energy_and_motion": "O 100%; stretches La–O"}, {"frequency_cm-1": 292, "symmetry": "Eg", "allowed_in": "Raman", "gruneisen_parameter": 1.46, "slope_cm-1_per_GPa": 4.1, "kinetic_energy_and_motion": "O 99%; stretches La–O"}, {"frequency_cm-1": 296, "symmetry": "A2u", "allowed_in": "infrared", "gruneisen_parameter": -0.72, "slope_cm-1_per_GPa": -2.0, "kinetic_energy_and_motion": "O 83%, Mo 17%; bends MoO₄ groups"}, {"frequency_cm-1": 304, "symmetry": "B2g", "allowed_in": "Raman", "gruneisen_parameter": 1.14, "slope_cm-1_per_GPa": 3.3, "kinetic_energy_and_motion": "O 93%; stretches La–O"}, {"frequency_cm-1": 305, "symmetry": "B1g", "allowed_in": "Raman", "gruneisen_parameter": -0.59, "slope_cm-1_per_GPa": -1.7, "kinetic_energy_and_motion": "O 90%; bends MoO₄ groups"}, {"frequency_cm-1": 311, "symmetry": "Eu", "allowed_in": "infrared", "gruneisen_parameter": 1.57, "slope_cm-1_per_GPa": 4.7, "kinetic_energy_and_motion": "O 95%; stretches La–O"}, {"frequency_cm-1": 320, "symmetry": "B1u", "allowed_in": "neither Raman nor infrared", "gruneisen_parameter": -0.06, "slope_cm-1_per_GPa": -0.2, "kinetic_energy_and_motion": "O 100%; bends MoO₄ groups"}, {"frequency_cm-1": 332, "symmetry": "A2g", "allowed_in": "neither Raman nor infrared", "gruneisen_parameter": 0.43, "slope_cm-1_per_GPa": 1.4, "kinetic_energy_and_motion": "O 100%; bends MoO₄ groups"}, {"frequency_cm-1": 334, "symmetry": "Eg", "allowed_in": "Raman", "gruneisen_parameter": 0.88, "slope_cm-1_per_GPa": 2.8, "kinetic_energy_and_motion": "O 84%, Mo 16%; bends MoO₄ groups"}, {"frequency_cm-1": 335, "symmetry": "Eu", "allowed_in": "infrared", "gruneisen_parameter": 0.9, "slope_cm-1_per_GPa": 2.9, "kinetic_energy_and_motion": "O 84%, Mo 16%; bends MoO₄ groups"}, {"frequency_cm-1": 365, "symmetry": "Eg", "allowed_in": "Raman", "gruneisen_parameter": 1.19, "slope_cm-1_per_GPa": 4.2, "kinetic_energy_and_motion": "O 98%; bends MoO₄ groups"}, {"frequency_cm-1": 367, "symmetry": "B2g", "allowed_in": "Raman", "gruneisen_parameter": 1.14, "slope_cm-1_per_GPa": 4.1, "kinetic_energy_and_motion": "O 100%; bends MoO₄ groups"}, {"frequency_cm-1": 367, "symmetry": "Eu", "allowed_in": "infrared", "gruneisen_parameter": 1.17, "slope_cm-1_per_GPa": 4.2, "kinetic_energy_and_motion": "O 98%; bends MoO₄ groups"}, {"frequency_cm-1": 367, "symmetry": "A1u", "allowed_in": "neither Raman nor infrared", "gruneisen_parameter": 1.14, "slope_cm-1_per_GPa": 4.0, "kinetic_energy_and_motion": "O 100%; bends MoO₄ groups"}, {"frequency_cm-1": 425, "symmetry": "Eg", "allowed_in": "Raman", "gruneisen_parameter": 1.37, "slope_cm-1_per_GPa": 5.6, "kinetic_energy_and_motion": "O 100%; stretches La–O"}, {"frequency_cm-1": 426, "symmetry": "Eg", "allowed_in": "Raman", "gruneisen_parameter": 1.37, "slope_cm-1_per_GPa": 5.6, "kinetic_energy_and_motion": "O 100%; stretches La–O"}, {"frequency_cm-1": 426, "symmetry": "B2u", "allowed_in": "neither Raman nor infrared", "gruneisen_parameter": 0.54, "slope_cm-1_per_GPa": 2.2, "kinetic_energy_and_motion": "O 99%; bends MoO₄ groups"}, {"frequency_cm-1": 426, "symmetry": "A1g", "allowed_in": "Raman", "gruneisen_parameter": 0.54, "slope_cm-1_per_GPa": 2.2, "kinetic_energy_and_motion": "O 99%; bends MoO₄ groups"}, {"frequency_cm-1": 432, "symmetry": "A1u", "allowed_in": "neither Raman nor infrared", "gruneisen_parameter": 0.57, "slope_cm-1_per_GPa": 2.4, "kinetic_energy_and_motion": "O 92%; bends MoO₄ groups"}, {"frequency_cm-1": 433, "symmetry": "B2g", "allowed_in": "Raman", "gruneisen_parameter": 0.57, "slope_cm-1_per_GPa": 2.4, "kinetic_energy_and_motion": "O 93%; bends MoO₄ groups"}, {"frequency_cm-1": 440, "symmetry": "A2u", "allowed_in": "infrared", "gruneisen_parameter": 0.92, "slope_cm-1_per_GPa": 3.9, "kinetic_energy_and_motion": "O 93%; stretches La–O"}, {"frequency_cm-1": 533, "symmetry": "B1u", "allowed_in": "neither Raman nor infrared", "gruneisen_parameter": 1.0, "slope_cm-1_per_GPa": 5.1, "kinetic_energy_and_motion": "O 100%; stretches La–O"}, {"frequency_cm-1": 534, "symmetry": "A2g", "allowed_in": "neither Raman nor infrared", "gruneisen_parameter": 0.98, "slope_cm-1_per_GPa": 5.1, "kinetic_energy_and_motion": "O 100%; stretches La–O"}, {"frequency_cm-1": 534, "symmetry": "A1u", "allowed_in": "neither Raman nor infrared", "gruneisen_parameter": 0.99, "slope_cm-1_per_GPa": 5.1, "kinetic_energy_and_motion": "O 99%; stretches La–O"}, {"frequency_cm-1": 535, "symmetry": "B2g", "allowed_in": "Raman", "gruneisen_parameter": 0.98, "slope_cm-1_per_GPa": 5.0, "kinetic_energy_and_motion": "O 99%; stretches La–O"}, {"frequency_cm-1": 536, "symmetry": "B2u", "allowed_in": "neither Raman nor infrared", "gruneisen_parameter": 0.9, "slope_cm-1_per_GPa": 4.7, "kinetic_energy_and_motion": "O 90%; stretches La–O"}, {"frequency_cm-1": 756, "symmetry": "A1u", "allowed_in": "neither Raman nor infrared", "gruneisen_parameter": 0.26, "slope_cm-1_per_GPa": 1.9, "kinetic_energy_and_motion": "O 80%, Mo 20%; stretches Mo–O antisymmetrically"}, {"frequency_cm-1": 757, "symmetry": "B2g", "allowed_in": "Raman", "gruneisen_parameter": 0.26, "slope_cm-1_per_GPa": 1.9, "kinetic_energy_and_motion": "O 80%, Mo 20%; stretches Mo–O antisymmetrically"}, {"frequency_cm-1": 762, "symmetry": "Eu", "allowed_in": "infrared", "gruneisen_parameter": 0.27, "slope_cm-1_per_GPa": 2.0, "kinetic_energy_and_motion": "O 83%, Mo 17%; stretches Mo–O antisymmetrically"}, {"frequency_cm-1": 762, "symmetry": "Eg", "allowed_in": "Raman", "gruneisen_parameter": 0.27, "slope_cm-1_per_GPa": 2.0, "kinetic_energy_and_motion": "O 83%, Mo 17%; stretches Mo–O antisymmetrically"}, {"frequency_cm-1": 799, "symmetry": "Eu", "allowed_in": "infrared", "gruneisen_parameter": 0.27, "slope_cm-1_per_GPa": 2.1, "kinetic_energy_and_motion": "O 76%, Mo 24%; stretches Mo–O antisymmetrically"}, {"frequency_cm-1": 799, "symmetry": "Eg", "allowed_in": "Raman", "gruneisen_parameter": 0.27, "slope_cm-1_per_GPa": 2.1, "kinetic_energy_and_motion": "O 76%, Mo 24%; stretches Mo–O antisymmetrically"}, {"frequency_cm-1": 849, "symmetry": "A2u", "allowed_in": "infrared", "gruneisen_parameter": 0.34, "slope_cm-1_per_GPa": 2.8, "kinetic_energy_and_motion": "O 76%, Mo 24%; stretches Mo–O antisymmetrically"}, {"frequency_cm-1": 870, "symmetry": "A1g", "allowed_in": "Raman", "gruneisen_parameter": 0.19, "slope_cm-1_per_GPa": 1.6, "kinetic_energy_and_motion": "O 100%; stretches Mo–O symmetrically"}, {"frequency_cm-1": 870, "symmetry": "B2u", "allowed_in": "neither Raman nor infrared", "gruneisen_parameter": 0.19, "slope_cm-1_per_GPa": 1.6, "kinetic_energy_and_motion": "O 100%; stretches Mo–O symmetrically"}, {"frequency_cm-1": 886, "symmetry": "B1u", "allowed_in": "neither Raman nor infrared", "gruneisen_parameter": 0.27, "slope_cm-1_per_GPa": 2.3, "kinetic_energy_and_motion": "O 100%; stretches Mo–O symmetrically"}, {"frequency_cm-1": 886, "symmetry": "A2g", "allowed_in": "neither Raman nor infrared", "gruneisen_parameter": 0.27, "slope_cm-1_per_GPa": 2.3, "kinetic_energy_and_motion": "O 100%; stretches Mo–O symmetrically"}, {"frequency_cm-1": 916, "symmetry": "B1g", "allowed_in": "Raman", "gruneisen_parameter": 0.3, "slope_cm-1_per_GPa": 2.6, "kinetic_energy_and_motion": "O 77%, Mo 23%; stretches Mo–O antisymmetrically"}], "bulk_modulus_GPa": 104, "percent_change_of_axes_for_1_percent_of_volume": {"a": 0.39, "c": 0.23}}, "ground_state": {"method": "r²SCAN", "program": "dft", "energy_above_hull_meV_per_atom": 0, "magnetic_order": "none"}, "notes_on_the_results": {"notes": ["A separate calculation of its harmonic spectrum, by frozen waves, found no imaginary mode at its own wavevectors."]}, "run_times": {"this_property": ["r²SCAN relaxation in a fixed cell, 5 runs (36 atoms, 100 k-points): from 22 s (1 step) to 50 s (5 steps) on 16 vCPUs, summing to 3.0 min.", "r²SCAN DFPT Γ-point phonons with their ground state, 3 runs (36 atoms, 25 k-points): 89 s to 2.2 min each on 16 vCPUs (AMD EPYC), summing to 5.8 min.", "Together these used 2.4 vCPU-hours."]}}